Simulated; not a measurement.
{"formula": "CdSnAsP", "space_group": "I2_12_12_1", "property": "point defect", "of": {"defect": "Sb on Sn's site"}, "method": {"name": "DD-RSH-CAM supercell at one k-point, with the atoms held where r²SCAN+rVV10 left them after a search in PBEsol, and corrected for its size", "program": "VASP 6.6.1, with our DFT code for the band gap and the permittivities, and pydefect 0.10.1 for the correction", "known_error": "Seventeen donors' levels were 0.19 eV from measured ones on average, but the six deeper than 0.1 eV were 0.4 off and the worst 1.7."}, "notes": ["Those differ slightly, which adds to the error of any difference between the runs, and can by itself fail a check.", "Charges from +1 to −1 were calculated, in a supercell of 48 atoms whose images lie 11.2 Å apart. There, at one mean-value k-point, away from Γ, VASP relaxed nine defect structures with PBEsol, and then, with r²SCAN+rVV10, the best at each charge that the defect held. A relaxation stops, often at its first step in the second functional, once it is predicted to gain under 4 meV more in the first or 8 meV in the second, and that gain is counted. One that runs out of steps may have up to 50 meV left. The size correction (after Kumagai and Oba) uses a static permittivity of 13.5 to 14.3 by axis, from our DFT code's perturbation theory with r²SCAN. That functional gives this crystal a direct gap of only 0.42 eV, so the permittivity is a rough one, from a coarse k-mesh that avoids the points of high symmetry.", "Only the nearest neighbours are listed, so longer bonds may be left out.", "A shallow level's depth isn't the hybrid's own, since the model takes its mass and permittivity from the study in r²SCAN."], "caution": "Some of these results are doubtful; see the notes after them.", "values": {"host_band_gap_eV": 0.78, "stable_charges": [1, 0], "transition_levels": [{"charges": "+1/0", "above_valence_band_eV": 0.78, "below_conduction_band_eV": 0.0, "kind": "shallow donor"}]}, "structure": {"cell": {"a": 5.967, "b": 6.04, "c": 11.78}, "sites": [["Cd", "4c", 0, 0.25, 0.1157], ["Sn", "4c", 0, 0.25, 0.6237], ["As", "4a", 0.2479, 0, 0.25], ["P", "4b", 0.25, 0.5122, 0]], "relaxed_in": "r²SCAN+rVV10", "starting_structure": "a calculated one, made by putting other elements into a structure from the Materials Project or the Crystallography Open Database and relaxing it with the learned potential PET-OMat"}, "ground_state": {"method": "r²SCAN+rVV10", "program": "our DFT code", "energy_above_hull_meV_per_atom": 4, "magnetic_order": "none"}, "notes_on_the_results": {"notes": ["VASP then ran DD-RSH-CAM on two of the defect's structures and on the perfect cell, with the atoms held. Those are the states that were stable in r²SCAN or might become so, and the hybrid hasn't tested any other charge. The valence-band top is the perfect cell's highest level, moved by r²SCAN's step from its k-point to the true top, and the gap of 0.8 eV is DD-RSH-CAM's by our DFT code. These values leave out spin–orbit coupling, which narrows the ground state's gap by 0.04 eV. DD-RSH-CAM's share of exact exchange falls from 100% at short range to 8% at long range, which is the inverse of the crystal's electronic permittivity, and is half way between at 0.4 Å.", "As the Fermi level rises through the gap, the defect's charge goes from +1 to 0. (+1/0) is shallow: no deeper state of its electron was found, and a hydrogen-like model with a calculated band mass of 0.068 free-electron masses binds it by under 0.01 eV. No negative state was found to be stable in the gap.", "Counting from the valence-band top, the study from r²SCAN+rVV10's energies, in HSE06's gap of 0.7 eV, has (+1/0) shallow, under 0.01 eV from the conduction-band bottom by a hydrogen-like model.", "At a charge of +1, it has 2 P at 2.52 Å and 2 As at 2.61 Å, where Sn had 2 P at 2.53 Å and 2 As at 2.60 Å.", "Another form of this crystal is 2 meV per atom lower, so this one may be unstable to a distortion that this supercell can't hold.", "The remaining notes are on the crystal's structure and ground state.", "In r²SCAN+rVV10, a gap as narrow as this crystal's is often half the real one, or less."]}, "run_times": {"this_property": ["Our DFT code, r²SCAN DFPT permittivity and Born charges with their ground state (8 atoms, 200 k-points, further k-points of its own for the field's response): 2.2 min on 16 vCPUs (AMD EPYC).", "Our DFT code, RPA@r²SCAN dielectric matrix at one q-point with its ground state (8 atoms, 4 k-points, 885 empty bands, 150 eV screening cutoff): 20 s on 16 vCPUs (AMD EPYC).", "Our DFT code, DD-RSH-CAM single point (8 atoms, 75 k-points): 98 s on 16 vCPUs (AMD EPYC).", "Our DFT code, r²SCAN single point, 2 runs (8 atoms): 11 s (48 k-points) and 15 s (200 k-points) on 4 vCPUs (AMD EPYC).", "Our DFT code, r²SCAN single point with band energies (8 atoms, 135 k-points, bands at 115 k-points): 12 s on 16 vCPUs (AMD EPYC).", "Our DFT code, r²SCAN single point with band energies, 2 runs (8 atoms, bands at 4 k-points): 9 s (5×5×5 k-mesh) and 16 s (135 k-points) on 4 vCPUs (AMD EPYC).", "Our DFT code, HSE06 single point (8 atoms, 75 k-points): 52 s on 16 vCPUs (AMD EPYC).", "Our DFT code, r²SCAN DFPT permittivity and Born charges with their ground state (8 atoms, 48 k-points): 4.8 min on 4 vCPUs (AMD EPYC).", "Our DFT code, r²SCAN DFPT Γ-point phonons with their ground state (8 atoms, 48 k-points): 12 min on 16 vCPUs (AMD EPYC).", "pydefect, finite-size charge corrections, 9 runs: 2 s each on 4 vCPUs (AMD EPYC), summing to 18 s.", "Its runs, timed or not, include those on the perfect crystal, and the semilocal search for the defect's structures."]}}